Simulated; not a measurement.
{"formula": "NaNpBr5", "space_group": "C2/c", "property": "band gap", "method": {"name": "HSE06, without phonons or spin–orbit coupling", "program": "dft", "known_error": "We have no test on such magnets, and in our tests on four magnetic dioxides of actinides HSE06 missed the measured gap by 0.3 eV on average."}, "notes": ["Spin–orbit coupling, which is left out, splits a partly filled f shell, and may change this gap markedly.", "Coordinates of k are in the reciprocal axes of the conventional cell.", "The remaining notes are on the crystal's structure and ground state.", "A partly filled 5f shell has several states in r²SCAN, and a calculation can end in one that is up to 0.1 eV per atom above the lowest, with another gap and another ranking of the magnetic orders.", "The ground state's moments on neptunium are the spins alone, without the orbital moments that spin–orbit coupling brings. The real moments on neptunium, and their order, may be quite different, or they may vanish.", "r²SCAN puts the filled 5f levels of neptunium too high and the empty ones too low, so the real gap may be much wider than r²SCAN's, as it was by 1.5 to 2 eV in our tests of three dioxides.", "r²SCAN+rVV10 can choose the wrong magnetic order, or give one to a crystal that really has none."], "caution": "The crystal's structure or ground state is in some doubt; see the notes after the results.", "structure": {"cell": {"a": 10.369, "b": 9.062, "c": 10.98, "beta": 114.38}, "sites": [["Na", "4e", 0, 0.0914, 0.25], ["Np", "4c", 0.25, 0.25, 0], ["Br", "4e", 0, 0.746, 0.25], ["Br", "8f", 0.0921, 0.3361, 0.1316], ["Br", "8f", 0.1956, 0.0394, 0.5255]], "relaxed_in": "r²SCAN+rVV10", "starting_structure": "a calculated one from the Alexandria database"}, "values": {"band_gap_eV": 2.77, "gap_type": "indirect", "valence_top_at": "zone-boundary point k = (1, 0, 0)", "conduction_bottom_at": "zone-boundary point k = (0.5, 0.5, 0)", "least_direct_gap_eV": 2.83, "least_direct_gap_at": "zone-boundary point k = (1, 0, 0)", "band_gap_with_spin_orbit_eV": null}, "ground_state": {"method": "r²SCAN+rVV10", "program": "dft", "energy_above_hull_meV_per_atom": 48, "band_gap_eV": 1.41, "band_gap_with_spin_orbit_eV": 1.3, "magnetic_order": "antiferromagnetic"}, "notes_on_the_results": {"notes": ["HSE06 with spin–orbit coupling isn't set up here for magnets. The change that the coupling makes in r²SCAN+rVV10 would leave a gap of 2.66 eV, but what it does to this partly filled shell there needn't hold in HSE06.", "The remaining notes are on the crystal's structure and ground state.", "The crystal's relaxation moved far from the starting structure."]}, "run_times": {"this_property": ["HSE06 single point with band energies, 2 runs (14 atoms, 18 k-points, spin-polarised): 4.8 min (bands at 5 k-points) and 9.1 min (bands at 7 k-points) on 16 vCPUs.", "PBEsol+U single point, 2 runs (14 atoms, 9 k-points, spin-polarised): 19 s to 3.4 min each on 4 vCPUs (Intel Xeon).", "PBEsol+U search for the lowest filling of the orbitals (14 atoms, 9 k-points, spin-polarised, light settings): 3.6 min on 4 vCPUs (Intel Xeon).", "Together these used 4.2 vCPU-hours."]}}